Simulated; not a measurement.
{"formula": "ZnNpF6", "space_group": "Fm-3m", "property": "Bader charges", "method": {"name": "r²SCAN+U (U = 1 eV on Np), with Bader's analysis of the density", "program": "our DFT code", "known_error": "In our tests on over 100 crystals, our DFT code's and VASP's mean charges of an element differed by 0.01 e in the median, and by about 0.3 e at most, in perchlorates, where our DFT code's match a calculation with all the electrons."}, "notes": ["A Bader charge is not an oxidation state: in a salt it's usually smaller, and in an alloy it also counts how the atoms share the space.", "Our own script averages the atoms' charges, and gives any maximum of the density on a bond between two like atoms of a non-metal or metalloid to those atoms.", "The values leave out spin–orbit coupling.", "The remaining notes are on the crystal's structure and ground state.", "The ground state's moments on neptunium are the spins alone, without the orbital moments that spin–orbit coupling brings. The real moments on neptunium, and their order, may be quite different, or they may vanish.", "With spin–orbit coupling a gap in r²SCAN+U is usually too narrow, so it needn't be nearer the real one than the gap without.", "r²SCAN+U can choose the wrong magnetic order, or give one to a crystal that really has none."], "caution": "The crystal's structure or ground state is in some doubt; see the notes after the results.", "structure": {"cell": {"a": 8.373}, "sites": [["Zn", "4a", 0, 0, 0], ["Np", "4b", 0.5, 0.5, 0.5], ["F", "24e", 0.2406, 0, 0]], "relaxed_in": "r²SCAN+U (U = 1 eV on Np)", "starting_structure": "a calculated one from the Alexandria database"}, "values": {"mean_charges_e": {"Zn": 1.58, "Np": 2.84, "F": -0.74}, "mean_basin_volumes_Å3": {"Zn": 8.4, "Np": 17.1, "F": 16.8}}, "ground_state": {"method": "r²SCAN+U", "program": "our DFT code", "energy_above_hull_meV_per_atom": 49, "magnetic_order": "ferromagnetic", "kind_of_order_is_decided_in_this_method": false}, "notes_on_the_results": {"notes": ["The basins leave out 14% of the cell, where the density is under 0.001 electrons per bohr³.", "The remaining notes are on the crystal's structure and ground state.", "The magnetic order is undecided, since the lowest states are too close to rank with confidence.", "The gap depends on the order: in r²SCAN+U and on the same k-points, another state, with opposed spins and no net moment, has a gap that is 0.11 eV wider."]}, "run_times": {"this_property": ["Our DFT code, r²SCAN+U single point with Bader charges (8 atoms, 8×8×8 k-mesh, spin-polarised): 21 s on 4 vCPUs (Intel Xeon)."]}}